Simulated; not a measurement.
{"formula": "Co3Ni2Ir3", "space_group": "C2/m", "property": "magnetic ground state among collinear orders", "method": {"name": "r²SCAN", "program": "dft", "known_error": "On metals of V to Ni other than oxides and halides in our tests, it told rightly whether a magnet has a net moment or is an antiferromagnet in 82 of 96, made strong magnets' net moments 14% too large on average, and gave moments to 13 of 22 that have no magnetic order. Its competing phases and elements may have used any of our builds. Put on one zero, their energies agreed within 0.13 meV per atom in nine of ten, but about one magnetic run in fifty ended in another state."}, "notes": ["The moments are spins alone, and a site's is that within a sphere whose radius is about 0.4 of its atom's shortest bond.", "A label such as Co1 counts that element's sites, in the structure's order.", "The values with spin–orbit coupling rest on a further run, with no atom moved and the spins started along c. All the others leave it out.", "Moments that are too large can reverse the polarisation's sign, as they do in iron.", "r²SCAN puts the magnetic metals Cr, Fe and Co too low in energy beside many of their compounds, so one that has been made can seem unstable, most of all where that element is among its competing phases.", "In our tests r²SCAN made most magnetic metals' net moments too large, a few by over half. A weak moment can be several times too large, and even a large one may not be real."], "caution": "Some of these results are doubtful; see the notes after them.", "structure": {"cell": {"a": 16.887, "b": 2.634, "c": 4.432, "beta": 93.43}, "sites": [["Co", "2a", 0, 0, 0], ["Co", "4i", 0.1279, 0, 0.3728], ["Ni", "4i", 0.2507, 0, 0.7416], ["Ir", "2d", 0, 0.5, 0.5], ["Ir", "4i", 0.3719, 0, 0.1223]], "relaxed_in": "r²SCAN", "starting_structure": "a calculated one from the Alexandria database"}, "values": {"magnetic_order": "ferromagnetic", "kind_of_order_is_decided_in_this_method": true, "net_moment_μB_per_formula_unit": 9.29, "magnetisation_T": 1.1, "site_moments_μB": {"Co1": 2.05, "Co2": 2.02, "Ni": 0.87, "Ir1": 0.68, "Ir2": 0.63}, "spin_polarisation_at_fermi_level_percent": -37, "with_spin_orbit": {"sizes_of_spin_moments_μB": {"Co": 2.01, "Ni": 0.86, "Ir": 0.6}, "net_spin_moment_μB_per_formula_unit": 9.1}, "without_it_on_the_same_k_points": {"sizes_of_spin_moments_μB": {"Co": 2.04, "Ni": 0.87, "Ir": 0.66}, "net_spin_moment_μB_per_formula_unit": 9.4}, "list_of_orders": [{"order": "parallel spins", "energy_meV_per_magnetic_atom": 0}, {"order": "spins opposed in none of the Ni–Ni pairs at 2.51 Å, none of the Co2–Ni pairs at 2.51 Å, none of the Co1–Co2 pairs at 2.64 Å and half of the Ni–Ni pairs at 2.64 Å (0.6 μB on Ni)", "energy_meV_per_magnetic_atom": 25}, {"order": "spins opposed in all of the Ni–Ni pairs at 2.51 Å, none of the Co2–Ni pairs at 2.51 Å, none of the Co1–Co2 pairs at 2.64 Å and none of the Ni–Ni pairs at 2.64 Å (0.5 μB on Ni)", "energy_meV_per_magnetic_atom": 44}]}, "ground_state": {"method": "r²SCAN", "program": "dft", "energy_above_hull_meV_per_atom": 84}, "notes_on_the_results": {"notes": ["By their coarse meshes of k-points, the list's energies can be several meV off.", "The polarisation is averaged over about 0.1 eV, and is negative since it favours the minority spin.", "This is the lowest state found from 24 collinear starts. The list's distances and energies, per Co or Ni atom, are from rougher runs with fewer k-points, on the structure relaxed from parallel spins. With the two compared states relaxed and with the full k-points, the best other state lies 17.8 meV per Co or Ni atom higher. The list leaves out further states, from +46 up."]}}